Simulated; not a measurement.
{"formula": "Bi2CuIrO8", "space_group": "Cmmm", "property": "band gap", "method": {"name": "HSE06, without phonons or spin–orbit coupling", "program": "dft", "known_error": "In our tests HSE06 left no gap in two magnets that are measured to have one of about 1 eV or more."}, "notes": ["The calculation keeps the crystal's symmetry, so it could miss a gap that needs orbitals or charges to order, or atoms to pair.", "Spin–orbit coupling, which is left out, can open a gap in a partly filled 4d or 5d shell.", "An atomic sphere holds only a third to three quarters of a 4d or 5d ion's spin.", "The remaining notes are on the crystal's structure and ground state.", "r²SCAN binds monovalent Cu in oxides too weakly against divalent Cu and the metal, by about 0.1 eV for each Cu atom in our test against measurement. So it makes Cu₂O unstable against CuO and Cu, though the real one is stable.", "Without a U, r²SCAN can turn an insulating oxide or halide with moments into a metal.", "The magnetic orders were compared without spin–orbit coupling, which is strong on Ir, and can change which is lowest.", "r²SCAN can give a metal moments that are too large, or that the real one lacks, and can choose the wrong order."], "values": {"band_gap_eV": 0.0, "sizes_of_the_largest_moments_within_atomic_spheres_μB": {"Cu": 0.72, "Ir": 0.61}}, "structure": {"cell": {"a": 6.575, "b": 6.682, "c": 6.776}, "sites": [["Bi", "4k", 0, 0, 0.2446], ["Cu", "2b", 0.5, 0, 0], ["Ir", "2c", 0.5, 0, 0.5], ["O", "4g", 0.2094, 0, 0], ["O", "4h", 0.2094, 0, 0.5], ["O", "8n", 0, 0.3199, 0.2672]], "relaxed_in": "r²SCAN", "starting_structure": "a calculated one from the Alexandria database"}, "ground_state": {"method": "r²SCAN", "program": "dft", "energy_above_hull_meV_per_atom": 90, "band_gap_eV": 0.0, "band_gap_with_spin_orbit_eV": 0.0, "magnetic_order": "ferromagnetic"}, "notes_on_the_results": {"notes": ["Neither spin has a gap at the Fermi level in HSE06.", "The remaining notes are on the crystal's structure and ground state.", "The crystal's relaxation began in space group P-1 with 12 atoms in the primitive cell, and ended within 0.03 Å of the higher symmetry of space group Cmmm."]}, "run_times": {"this_property": ["HSE06 single point with band energies, 2 runs (12 atoms, 108 k-points, bands at 11 k-points, spin-polarised): 59 to 62 s each on 16 vCPUs (AMD EPYC).", "PBEsol+U single point, 4 runs (12 atoms, 18 k-points, spin-polarised): 6 to 9 s each on 4 vCPUs (AMD EPYC), summing to 30 s.", "PBEsol+U search for the lowest filling of the orbitals (12 atoms, 18 k-points, spin-polarised, light settings): 10 s on 4 vCPUs (AMD EPYC).", "PBEsol+U single point (12 atoms, 18 k-points, spin-polarised): 11 s on 4 vCPUs (AMD EPYC).", "Together these used 36 vCPU-minutes."]}}